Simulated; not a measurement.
{"formula": "MgZnMo2N4", "space_group": "P-3m1", "property": "relaxed structure and formation energy", "method": {"name": "r²SCAN", "program": "dft", "known_error": "On compounds other than oxides and halides in our tests, it missed measured formation enthalpies by 0.06 eV per atom and volumes by 1.6% on average. Its competing phases and elements may have used any of our builds. Put on one zero, their energies agreed within 0.13 meV per atom in nine of ten, but about one magnetic run in fifty ended in another state."}, "notes": ["A learned potential took the relaxation's first steps, and DFT finished it. No distortion of lower symmetry was looked for, except any that an order of spins or orbitals brings, so the crystal may be unstable against one.", "The hull is built from a list of measured and predicted phases of these elements, in the same method. Most of those were relaxed by a learned potential and then loosely by DFT, which in a few left the potential's cell as it was.", "In our tests the cohesive energies of 22 transition metals missed by 0.4 eV per atom on average, and a compound carries its elements' errors in proportion.", "A label such as N1 counts that element's sites, in the structure's order.", "The formation energy is relative to hcp Mg, hcp Zn, bcc Mo and N₂ molecules.", "Our list of phases has no other structure of this formula, so none was compared."], "values": {"formation_energy_eV_per_atom": -0.693, "energy_above_hull_meV_per_atom": 60, "cohesive_energy_eV_per_atom": 4.89, "band_gap_eV": 0.9, "gap_is_direct": false, "least_direct_gap_eV": 1.98, "density_g_per_cm3": 7.11, "volume_Å3_per_atom": 9.85, "magnetic_order": "none", "dimensions_of_bonding": 3, "is_polar": false, "nearest_neighbours_Å": {"Mo–N": 2.11, "Mg–N": 2.18, "Zn–N": 2.19}, "neighbours": {"Mg": "6 N at 2.18 Å [MgN₆ octahedron, angles 83 to 97°]", "Zn": "6 N at 2.19 Å and 2 Mo at 2.70 Å [ZnN₆ octahedron, angles 83 to 97°]", "Mo": "6 N (3 at 2.11 and 3 at 2.12 Å), 1 Zn at 2.70 Å, 1 Mg at 2.71 Å and 6 Mo at 2.90 Å [MoN₆ trigonal prism]", "N1": "3 Mo at 2.12 Å and 3 Mg at 2.18 Å", "N2": "3 Mo at 2.11 Å and 3 Zn at 2.19 Å"}, "shortest_distances_of_other_pairs_Å": {"Mg–Mg": 2.9, "Zn–Zn": 2.9}, "lowest_mixture_of_other_formulas": [{"formula": "MgMoN2", "space_group": "P6_3/mmc", "share_of_atoms": 0.5, "formation_energy_eV_per_atom": -1.066, "structure_is_from": "the Materials Project"}, {"formula": "Zn3MoN4", "space_group": "Pmn2_1", "share_of_atoms": 0.286, "formation_energy_eV_per_atom": -0.358, "structure_is_from": "the Materials Project"}, {"formula": "Mo5N6", "space_group": "P6_3/mcm", "share_of_atoms": 0.196, "formation_energy_eV_per_atom": -0.595, "structure_is_by_analogy": true}, {"formula": "Zn", "share_of_atoms": 0.018}], "energy_above_that_mixture_meV_per_atom": 60}, "structure": {"cell": {"a": 2.899, "c": 10.825}, "sites": [["Mg", "1a", 0, 0, 0], ["Zn", "1b", 0, 0, 0.5], ["Mo", "2c", 0, 0, 0.2503], ["N", "2d", "1/3", "2/3", 0.1295], ["N", "2d", "1/3", "2/3", 0.3697]], "relaxed_in": "r²SCAN", "before_relaxation": {"source": "a calculated one from the Open Quantum Materials Database", "space_group": "P-3m1", "cell": {"a": 2.909, "c": 10.864}, "sites": [["Mg", "1a", 0, 0, 0], ["Zn", "1b", 0, 0, 0.5], ["Mo", "2c", 0, 0, 0.2499], ["N", "2d", "1/3", "2/3", 0.1285], ["N", "2d", "1/3", "2/3", 0.3696]]}}, "notes_on_the_results": {"notes": ["Through its 6 N, Mg shares faces with 2 Mo, edges with 6 Mg, and corners with 12 Mo. Through its 6 N, Zn shares faces with 2 Mo, edges with 6 Zn, and corners with 12 Mo. Through its 6 N, Mo shares faces with 1 Mg and 1 Zn, edges with 6 Mo, and corners with 6 Mg and 6 Zn.", "No moments survive from a start with parallel spins.", "The band gap is indirect, from Γ to a point near k = (0.15, 0.15, 0). The least direct gap lies at a point near k = (0, 0.13, 0.07). Here k is in the reciprocal axes of the conventional cell.", "At its size, the gap in r²SCAN is typically 20 to 40% too narrow, by our tests, and can be under half the real one."]}, "run_times": {"relaxation_and_ground_state": ["The learned potential PET-MAD, first guess at the structure, which DFT may not use (8 atoms): 15 s on 4 vCPUs (AMD EPYC).", "r²SCAN single point, 3 runs (8 atoms): from 8 s (144 k-points, spin-polarised) to 14 s (676 k-points) on 4 vCPUs (Intel Xeon), summing to 36 s.", "r²SCAN relaxation (8 atoms, 300 k-points, 6 steps): 12 s on 4 vCPUs (Intel Xeon).", "r²SCAN single point with band energies, 3 runs (8 atoms, 324 k-points): from 4 s (bands at 40 k-points) to 15 s (bands at 184 k-points) on 4 vCPUs, summing to 33 s.", "Together these used 6.4 vCPU-minutes."]}}